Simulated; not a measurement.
{"formula": "Rb3RuO3", "space_group": "Cmcm", "property": "band gap", "method": {"name": "HSE06, without phonons or spin–orbit coupling", "program": "dft", "known_error": "In our one test on a magnet of a 4d or 5d metal HSE06's gap was about 2 eV wider than the measured one, and in 44 magnetic insulators of 3d metals it missed by 0.7 eV on average."}, "notes": ["An atomic sphere holds only a third to three quarters of a 4d or 5d ion's spin.", "Coordinates of k are in the reciprocal axes of the conventional cell.", "The remaining notes are on the crystal's structure and ground state.", "r²SCAN can choose the wrong magnetic order, or give one to a crystal that really has none."], "caution": "The crystal's structure or ground state is in some doubt; see the notes after the results.", "values": {"band_gap_eV": 2.45, "gap_type": "indirect", "valence_top_at": "Γ", "conduction_bottom_at": "zone-boundary point k = (0, 0, 0.5)", "least_direct_gap_eV": 2.51, "least_direct_gap_at": "Γ", "sizes_of_the_largest_moments_within_atomic_spheres_μB": {"Ru": 0.51, "O": 0.12}}, "structure": {"cell": {"a": 9.418, "b": 11.452, "c": 5.821}, "sites": [["Rb", "4c", 0, 0.1086, 0.25], ["Rb", "8g", 0.2018, 0.3856, 0.25], ["Ru", "4c", 0, 0.7007, 0.25], ["O", "4c", 0, 0.8644, 0.25], ["O", "8g", 0.176, 0.6376, 0.25]], "relaxed_in": "r²SCAN", "starting_structure": "a calculated one from the Alexandria database"}, "ground_state": {"method": "r²SCAN", "program": "dft", "energy_above_hull_meV_per_atom": 0, "band_gap_eV": 1.01, "magnetic_order": "antiferromagnetic"}, "notes_on_the_results": {"notes": ["The remaining notes are on the crystal's structure and ground state.", "The ground state leaves out spin–orbit coupling, which is strong on Ru, and can change or remove the moments, and with them the order and any gap."]}, "run_times": {"this_property": ["HSE06 single point with band energies (14 atoms, 36 k-points, bands at 4 k-points, spin-polarised): 71 s on 16 vCPUs (Intel Xeon)."]}}